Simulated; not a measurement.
{"formula": "Mg3ZnO4", "space_group": "Pm-3m", "property": "point defect", "of": {"defect": "interstitial H"}, "method": {"name": "HSE06 supercell at one k-point, with the atoms held where r²SCAN left them after a search in PBEsol, and corrected for its size", "program": "VASP 6.6.1, with our DFT code for the band gap and the permittivities, and pydefect 0.10.1 for the correction", "known_error": "This sort of defect wasn't checked systematically, but donors' levels deeper than 0.1 eV were 0.3 eV from measured ones on average, and anion vacancies' 0.5 eV."}, "notes": ["Charges from +1 to −1 were calculated, in a supercell of 96 atoms whose images lie 10.3 Å apart. There, at one mean-value k-point, away from Γ, VASP relaxed twelve defect structures with PBEsol, and then, with r²SCAN, the best at each charge that the defect held. A relaxation stops, often at its first step in the second functional, once it is predicted to gain under 4 meV more in the first or 8 meV in the second, and that gain is counted. One that runs out of steps may have up to 50 meV left. The size correction (after Kumagai and Oba) uses a static permittivity of 12.3.", "Only its likeliest places were calculated, so a lower one may have been missed. Only the nearest neighbours are listed, so longer bonds may be left out.", "The remaining notes are on the crystal's structure and ground state.", "The gap in r²SCAN is typically 20 to 30% too narrow, by our tests."], "caution": "Some of these results are doubtful; see the notes after them.", "structure": {"cell": {"a": 4.223}, "sites": [["Mg", "3c", 0, 0.5, 0.5], ["Zn", "1a", 0, 0, 0], ["O", "1b", 0.5, 0.5, 0.5], ["O", "3d", 0.5, 0, 0]], "relaxed_in": "r²SCAN", "starting_structure": "a calculated one from the Materials Project"}, "values": {"host_band_gap_eV": 4.2, "stable_charges": null, "transition_levels": [{"charges": "+1/-1", "above_valence_band_eV": null, "below_conduction_band_eV": null}]}, "ground_state": {"method": "r²SCAN", "program": "our DFT code", "energy_above_hull_meV_per_atom": 22, "magnetic_order": "none"}, "notes_on_the_results": {"notes": ["VASP then ran HSE06 on three of the defect's structures and on the perfect cell, with the atoms held. Those are the states that were stable in r²SCAN or might become so, and the hybrid hasn't tested any other charge. The valence-band top is the perfect cell's highest level, moved by r²SCAN's step from its k-point to the true top, and the gap of 4.2 eV is HSE06's by our DFT code.", "As the Fermi level rises through the gap, the defect's charge seems to go from +1 to −1. (+1/−1) isn't settled: at a charge of 0, the study in r²SCAN, with self-interaction taken out, traps its electron, and the hybrid binds it less than that study does, and by under 0.6 eV if at all, on a structure from that study. Whatever that state's energy, the charges +1 and −1 cross 3.74 eV above the valence-band top and 0.46 eV below the conduction-band bottom, so the donor level is at least that deep. The charge of −1 may not be stable at all, since the state at a charge of 0 may lie lower.", "Counting from the valence-band top, the study from r²SCAN's energies, in the same gap, has (+1/0) at 3.65 eV; (0/−1) at 3.77 eV. That study's energy at a charge of 0 isn't plain r²SCAN's, whose self-interaction tends to spread a carrier. The trapped electron's energy is taken from its orbital, as calculated in the same structure without that carrier. Not all of that study's levels are settled.", "At a charge of +1, it has 1 O at 0.97 Å. At a charge of −1, it has 1 Zn at 1.52 Å and 3 Mg at 1.90 to 1.93 Å.", "With self-interaction taken out, the study in r²SCAN traps an electron 0.56 eV from the conduction-band bottom, at a charge of 0. Methods can differ by half an eV or more on such a carrier, even on one structure.", "These further numbers aren't settled. A state at a charge of 0 isn't counted, since a carrier is bound less than in r²SCAN with its self-interaction taken out. If it is counted, then by HSE06's own states, at +1, 0 and −1, (+1/0) lies 0.24 eV inside the conduction band.", "HSE06 often makes so wide a gap too narrow, by a few tenths of an eV or, in the widest, by over 2 eV, so levels may lie further from one edge or both than is given, and one just inside the true gap may be missed."]}, "run_times": {"this_property": ["Our DFT code, r²SCAN single point (8 atoms, 128 k-points): 4 s on 4 vCPUs (AMD EPYC).", "Our DFT code, HSE06 single point with band energies (8 atoms, 5×5×5 k-mesh, bands at 1 k-point): 11 s on 16 vCPUs (AMD EPYC).", "Our DFT code, r²SCAN single point with band energies (8 atoms, 256 k-points, bands at 4 k-points): 3 s on 4 vCPUs (Intel Xeon 6975P-C).", "Our DFT code, r²SCAN DFPT Γ-point phonons, permittivity and Born charges with their ground state (8 atoms, 128 k-points, further k-points of its own for the field's response): 25 s on 4 vCPUs (Intel Xeon 6975P-C).", "pydefect, finite-size charge corrections, 18 runs: 2 s each on 4 vCPUs, summing to 36 s.", "Its runs, timed or not, include those on the perfect crystal, and the semilocal search for the defect's structures."]}}